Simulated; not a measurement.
{"formula": "LaPS4", "space_group": "I4_1/acd", "property": "point defect", "of": {"defect": "Zr on La's site", "site": ["La", "8a", 0, 0.25, 0.375]}, "method": {"name": "r²SCAN+rVV10 supercell at one k-point, searched from several starting structures in PBEsol, corrected for its size, and set against HSE06's band edges", "program": "VASP 6.6.1, with our DFT code for the band edges and the permittivity, and pydefect 0.10.1 for the correction", "known_error": "Twenty donors' levels were 0.15 eV from measured ones on average, but the seven deeper than 0.1 eV were 0.4 off and the worst 1.4; formation energies were 0.5 eV off for Schottky and Frenkel pairs, nearly all in halides, and a like calculation of neutral oxygen vacancies was 0.8 eV off."}, "notes": ["Charges from +1 to −3 were calculated, in a supercell of 48 atoms whose images lie 11.0 Å apart. There, at one mean-value k-point, away from Γ, VASP relaxed 18 defect structures with PBEsol, and then, with r²SCAN+rVV10, the best at each charge that the defect held. A relaxation stops, often at its first step in the second functional, once it is predicted to gain under 4 meV more in the first or 8 meV in the second, and that gain is counted. One that runs out of steps may have up to 50 meV left. The size correction (after Kumagai and Oba) uses a static permittivity of 9.0 to 10.7 by axis. Of two sites it is on the one that is lowest at a charge of +1, by 0.17 eV in PBEsol. Its other charges were started only there, and on another site its levels may differ.", "Where Zr has a partly filled d or f shell, its levels are less sure, since r²SCAN misplaces such a shell. Much of the conduction-band bottom lies on La, whose 4f levels r²SCAN+rVV10 misplaces, so the defect's levels are less sure than usual.", "The remaining notes are on the crystal's structure and ground state.", "The gap in r²SCAN+rVV10 is typically 20 to 30% too narrow, by our tests."], "caution": "The crystal's structure or ground state is in some doubt; see the notes after the results.", "values": {"host_band_gap_eV": 3.54, "stable_charges": [1, 0, -1, -3], "transition_levels": [{"charges": "+1/0", "above_valence_band_eV": 2.4, "below_conduction_band_eV": 1.13}, {"charges": "0/-1", "above_valence_band_eV": 2.71, "below_conduction_band_eV": 0.82}, {"charges": "-1/-3", "above_valence_band_eV": 3.2, "below_conduction_band_eV": 0.34}], "formation_energy_with_fermi_level_at_valence_band_top_eV": {"+1": -0.88, "0": 1.52, "-1": 4.24, "-2": 7.63, "-3": 10.64}, "formation_energy_with_fermi_level_in_mid_gap_eV": 0.89, "growth_for_these_energies": {"favours_the_defect": "most", "chemical_potentials_from_elements_at_0_K_eV": {"Zr": -4.65, "La": -6.37}, "in_equilibrium_with": ["solid ZrS₂ from the Materials Project", "solid ZrP₂S₆ from the Materials Project"]}, "unpaired_electrons": {"+1": 0, "0": 1, "-1": 0, "-3": 0}, "capture_of_a_carrier": {"charge_before": 0, "captures": "hole", "zero_phonon_line_eV": 2.41, "relaxation_energy_eV": 0.51, "mean_phonon_energy_meV": 24, "huang_rhys_factor": 21.2, "classical_barrier_to_nonradiative_capture_eV": 1.73, "emission_peak_if_radiative_eV": 1.89, "emission_width_at_300_K_eV": 0.4}}, "structure": {"origin_choice": 2, "cell": {"a": 11.003, "c": 19.516}, "sites": [["La", "8a", 0, 0.25, 0.375], ["La", "8b", 0, 0.25, 0.125], ["P", "16e", 0.0363, 0, 0.25], ["S", "32g", 0.0703, 0.0017, 0.8356], ["S", "32g", 0.095, 0.112, 0.0018]], "relaxed_in": "r²SCAN+rVV10", "starting_structure": "a calculated one from the Materials Project"}, "ground_state": {"method": "r²SCAN+rVV10", "program": "our DFT code", "energy_above_hull_meV_per_atom": 0, "magnetic_order": "none"}, "notes_on_the_results": {"notes": ["Aligned by the mean electrostatic potential, HSE06's valence-band top lies 0.39 eV below r²SCAN+rVV10's, and its conduction-band bottom 0.28 eV above r²SCAN+rVV10's, whose gap is 2.86 eV with the supercell's settings. Unless it is said below, a deep level stays put while those edges move, so its depth changes by that edge's shift.", "The level (−1/−3) takes more than one electron at once (negative U), and there the charge −2 lies 0.20 eV higher.", "At a charge of +1, it has 8 S at 2.67 to 2.90 Å, where La had 8 S at 2.94 to 3.09 Å. At a charge of 0, with one unpaired electron and 81% of the atoms' spin on one Zr, it has 7 S at 2.67 to 2.87 Å, where La had 8 S at 2.94 to 3.09 Å (of which 1 S is now 4.00 Å away), and lies 0.4 Å off the site. At a charge of −1, it has 7 S at 2.37 to 2.92 Å, where La had 8 S at 2.94 to 3.09 Å (of which 1 S is now 4.02 Å away), and lies 0.5 Å off the site, and 3 S atoms have moved 0.6 to 0.8 Å off their sites. At a charge of −3, it has 7 S at 2.49 to 2.87 Å, where La had 8 S at 2.94 to 3.09 Å (of which 1 S is now 4.29 Å away), and lies 0.3 Å off the site, and 3 S atoms have moved 0.9 to 1.1 Å off their sites.", "At a charge of 0 the defect can capture a hole from the valence-band top, which frees 2.41 eV. The atoms then move, by 7.0 amu^½ Å in mass-weighted distance, and give 0.51 eV to phonons, so the emission peaks at 1.89 eV. Of that relaxation, 0.16 eV is the correction for the cell's size, mostly for the ions' polarisation beyond it. The motion and its forces are only those within the cell. By the forces that set off that motion, the phonons' mean energy is 24 meV, and so the Huang–Rhys factor is 21. That makes the band 0.26 eV wide at half its height in the cold, and 0.40 eV at 300 K. The two states' parabolas cross 1.7 eV up, which is the classical barrier to capture without light. Any error in HSE06's gap passes into these energies. Stiff modes rule the phonons' mean energy, so the Huang–Rhys factor is a lower bound. The hole is taken from its band's edge, though by this method it first traps itself in this crystal, by 0.26 eV, which would lower the zero-phonon line by as much. In our tests in GaN, this method's emission peaks were 0.15 to 0.9 eV too low.", "With the Fermi level less than 0.88 eV above the valence-band top its energy is below zero, so it would form until it had pushed the Fermi level back.", "The size correction reaches 1.6 eV, so the energy at a charge of −3 is less sure. By this method, the last electron at a charge of −3 is bound hardly more deeply, if at all, than one that traps itself in the perfect crystal, which gains perhaps 0.23 eV with its self-interaction avoided. So it may belong or pass to the host, and that charge may not be stable. Places off the site weren't searched at a charge of +1, and so small an ion may lie lower at one. Only the nearest neighbours are listed, so longer bonds may be left out. HSE06 often makes so wide a gap too narrow, by a few tenths of an eV or, in the widest, by over 2 eV, so levels may lie further from one edge or both than is given, and one just inside the true gap may be missed. The edges' error also passes into the formation energies of charged states, and of those with a shallow or localised carrier.", "The remaining notes are on the crystal's structure and ground state.", "Learned potentials relaxed some other structures of this formula and put them higher, and DFT didn't calculate them, so one may still be lower."]}, "run_times": {"this_property": ["Our DFT code, r²SCAN single point (48 atoms, 2×2×2 k-mesh): 24 s on 4 vCPUs (AMD EPYC).", "Our DFT code, r²SCAN single point (48 atoms, 32 k-points): 17 s on 16 vCPUs (AMD EPYC).", "Our DFT code, r²SCAN single point with band energies, 4 runs (48 atoms): from 15 s (2×2×2 k-mesh, bands at 11 k-points) to 32 s (2×2×2 k-mesh, bands at 32 k-points) on 16 vCPUs (AMD EPYC), summing to 81 s.", "Our DFT code, HSE06 single point with band energies (48 atoms, 9 k-points, bands at 2 k-points): 6.1 min on 32 vCPUs (AMD EPYC).", "Our DFT code, r²SCAN DFPT Γ-point phonons, permittivity and Born charges with their ground state (48 atoms, 16 k-points, further k-points of its own for the field's response): 2.8 min on 16 vCPUs (AMD EPYC).", "pydefect, finite-size charge corrections, 21 runs: 2 s each on 4 vCPUs, summing to 42 s.", "Its runs, timed or not, include those on the perfect crystal, and any on an element, but not those behind its hull of competing phases."]}}